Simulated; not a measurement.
{"formula": "Na3LiTi2Si4O14·2H2O", "space_group": "C2/c", "property": "Bader charges", "method": {"name": "r²SCAN, with Bader's analysis of the density", "program": "our DFT code", "known_error": "In our tests on over 100 crystals, our DFT code's and VASP's mean charges of an element differed by 0.01 e in the median, and by about 0.3 e at most, in perchlorates, where our DFT code's match a calculation with all the electrons."}, "notes": ["Sites are numbered by element in the order of the structure's list, and are given only where an element's atoms differ by 0.05 e or more.", "A Bader charge is not an oxidation state: in a salt it's usually smaller, and in an alloy it also counts how the atoms share the space.", "Our own script averages the atoms' charges, and gives any maximum of the density on a bond between two like atoms of a non-metal or metalloid to those atoms.", "The remaining notes are on the crystal's structure and ground state.", "In a wide-gap oxide of Ti, V, Nb, Ta, Mo or W, the gap in r²SCAN is typically 0 to 15% below the measured edge of absorption, by our tests."], "structure": {"cell": {"a": 28.466, "b": 8.567, "c": 5.206, "beta": 90.83}, "sites": [["Na", "4e", 0, 0.1453, 0.25], ["Na", "8f", 0.1653, 0.3117, 0.6154], ["Li", "4e", 0, 0.5104, 0.25], ["Ti", "8f", 0.1645, 0.0944, 0.1253], ["H", "8f", 0.0445, 0.1796, 0.7568], ["H", "8f", 0.0775, 0.0916, 0.5708], ["Si", "8f", 0.092, 0.4012, 0.0403], ["Si", "8f", 0.2363, 0.4072, 0.2083], ["O", "8f", 0.0371, 0.3724, 0.0181], ["O", "8f", 0.0447, 0.1023, 0.6206], ["O", "8f", 0.1099, 0.471, 0.3214], ["O", "8f", 0.1248, 0.249, 0.9892], ["O", "8f", 0.1357, 0.0713, 0.4333], ["O", "8f", 0.207, 0.0847, 0.7895], ["O", "8f", 0.2133, 0.2384, 0.2446], ["O", "8f", 0.2152, 0.4864, 0.9439]], "relaxed_in": "r²SCAN", "starting_structure": "a measured one from the Crystallography Open Database"}, "values": {"mean_charges_e": {"Na": 0.89, "Li": 0.9, "Ti": 2.37, "H": 0.61, "Si": 3.33, "O": -1.5}, "charges_of_unlike_sites_e": {"O1": -1.67, "O2": -1.25, "O3": -1.7, "O4": -1.48, "O5": -1.16, "O6": -1.55, "O7": -1.53, "O8": -1.7}, "mean_basin_volumes_Å3": {"Na": 8.3, "Li": 3.2, "Ti": 6.9, "H": 2.0, "Si": 2.8, "O": 16.0}}, "ground_state": {"method": "r²SCAN", "program": "our DFT code", "energy_above_hull_meV_per_atom": 0, "magnetic_order": "none"}, "run_times": {"this_property": ["Our DFT code, r²SCAN single point with Bader charges (60 atoms, 60 k-points): 64 s on 16 vCPUs (AMD EPYC)."]}}